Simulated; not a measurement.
{"material": "amorphous TiZrO₄ on 4H-SiC", "family": "amorphous insulators on GaN and silicon carbide", "design": {"channel": "4H-SiC", "host": "Zr", "guest": "Ti", "share": 0.5, "nitrogen": 0}, "what": "one periodic stack of amorphous TiZrO₄ and 4H-SiC(0001), with two interfaces", "formula": "Ti16Zr16C120H24O76Si120", "method": "Quenched from the melt with the learned potential PET-MAD, and partly relaxed in r²SCAN with the channel's inner planes held. The barriers use this stack's line-up, HSE06 edges for the channel, and dielectric-dependent PBE0 edges for the vibrating glass. The channel is two mirrored halves, whose backs are capped with hydrogen and face each other across a gap.", "check_against_measurements": {"summary": "Barriers for holes were compared with 18 photoemission values from three groups, mostly of simple oxides on GaN. A change of insulator within one group's values was 0.63 eV off, against 1.03 eV for predicting no change, but among the metal oxides alone it was hardly better than predicting no change. Barriers for electrons failed the same check (1.6 eV off, no better than no change), and oxynitrides, the interface's own dipole and the other properties are unchecked.", "properties": {"barrier for holes": {"bar": "missed, with an error in a change of 0.63 eV, where 0.5 was allowed and predicting no change gives 1.03", "least_change_taken_as_resolved": "0.65 eV"}}, "failed": {"barrier for electrons": "an error in a change of 1.63 eV, against a bar of 0.50 and 1.60 for predicting no change"}}, "caveats": ["The hybrid's gaps of these glasses can miss those of real films by about 2 eV either way. Silica's is 9.9 eV against a measured 8.9 (Afanas'ev and Stesmans, 2000), and MgO's barriers on GaN are 2.3 eV for holes and 0.1 for electrons, against a measured 1.2 and 2.8 (Supardan and colleagues, 2019)."], "caution": "Some of these results are doubtful; see the notes after them.", "quench_ps": 13.8, "barriers_ev": {"electrons": -0.134, "holes": 2.033}, "r2scan_gap_at_one_k_point_ev": 2.021, "largest_force_left_ev_angstrom": 0.053, "structure_from_learned_potential": {"lattice_angstrom": [[9.228, 5.328, 0.0], [-9.228, 5.328, 0.0], [0.0, 0.0, 43.561]], "sites_fractional": [["Si", 0.999, 0.5012, 0.6292], ["Si", 0.166, 0.8319, 0.6296], ["Si", 0.9987, 0.0005, 0.6305], ["Si", 0.1653, 0.3387, 0.6274], ["Si", 0.33, 0.6669, 0.6301], ["Si", 0.3278, 0.168, 0.6288], ["Si", 0.4962, 0.5019, 0.6293], ["Si", 0.6637, 0.8361, 0.6294], ["Si", 0.497, 0.0083, 0.6303], ["Si", 0.6671, 0.339, 0.6292], ["Si", 0.8327, 0.6689, 0.6294], ["Si", 0.8316, 0.1642, 0.6296], ["C", 0.1647, 0.6662, 0.6145], ["C", 0.3293, 0.0016, 0.6148], ["C", 0.163, 0.1685, 0.6148], ["C", 0.3327, 0.5036, 0.6138], ["C", 0.4966, 0.8374, 0.6162], ["C", 0.4979, 0.3344, 0.6151], ["C", 0.6648, 0.6687, 0.6155], ["C", 0.8326, 0.9997, 0.6149], ["C", 0.6674, 0.1704, 0.6155], ["C", 0.8332, 0.5023, 0.6147], ["C", 0.0002, 0.8353, 0.6155], ["C", 0.9956, 0.3332, 0.6147], ["Si", 0.1663, 0.6665, 0.5714], ["Si", 0.3325, 1.0, 0.5715], ["Si", 0.1659, 0.1665, 0.5714], ["Si", 0.3334, 0.501, 0.5711], ["Si", 0.4991, 0.8341, 0.5721], ["Si", 0.4996, 0.3334, 0.5715], ["Si", 0.6663, 0.6671, 0.5718], ["Si", 0.8334, 0.9999, 0.5715], ["Si", 0.667, 0.1673, 0.5717], ["Si", 0.8334, 0.5003, 0.5714], ["Si", 0.0002, 0.8338, 0.5718], ["Si", 0.9988, 0.3333, 0.5713], ["C", 0.1667, 0.5, 0.557], ["C", 0.3333, 0.8333, 0.557], ["C", 0.1667, 1.0, 0.557], ["C", 0.3333, 0.3333, 0.557], ["C", 0.5, 0.6667, 0.557], ["C", 0.5, 0.1667, 0.557], ["C", 0.6667, 0.5, 0.557], ["C", 0.8333, 0.8333, 0.557], ["C", 0.6667, 1.0, 0.557], ["C", 0.8333, 0.3333, 0.557], ["C", 0.0, 0.6667, 0.557], ["C", 0.0, 0.1667, 0.557], ["Si", 0.1667, 0.5, 0.5135], ["Si", 0.3333, 0.8333, 0.5135], ["Si", 0.1667, 1.0, 0.5135], ["Si", 0.3333, 0.3333, 0.5135], ["Si", 0.5, 0.6667, 0.5135], ["Si", 0.5, 0.1667, 0.5135], ["Si", 0.6667, 0.5, 0.5135], ["Si", 0.8333, 0.8333, 0.5135], ["Si", 0.6667, 1.0, 0.5135], ["Si", 0.8333, 0.3333, 0.5135], ["Si", 0.0, 0.6667, 0.5135], ["Si", 0.0, 0.1667, 0.5135], ["C", 0.1667, 0.6667, 0.499], ["C", 0.3333, 0.0, 0.499], ["C", 0.1667, 0.1667, 0.499], ["C", 0.3333, 0.5, 0.499], ["C", 0.5, 0.8333, 0.499], ["C", 0.5, 0.3333, 0.499], ["C", 0.6667, 0.6667, 0.499], ["C", 0.8333, 0.0, 0.499], ["C", 0.6667, 0.1667, 0.499], ["C", 0.8333, 0.5, 0.499], ["C", 0.0, 0.8333, 0.499], ["C", 0.0, 0.3333, 0.499], ["Si", 0.1667, 0.6667, 0.4557], ["Si", 0.3333, 0.0, 0.4557], ["Si", 0.1667, 0.1667, 0.4557], ["Si", 0.3333, 0.5, 0.4557], ["Si", 0.5, 0.8333, 0.4557], ["Si", 0.5, 0.3333, 0.4557], ["Si", 0.6667, 0.6667, 0.4557], ["Si", 0.8333, 0.0, 0.4557], ["Si", 0.6667, 0.1667, 0.4557], ["Si", 0.8333, 0.5, 0.4557], ["Si", 0.0, 0.8333, 0.4557], ["Si", 0.0, 0.3333, 0.4557], ["C", 1.0, 0.5, 0.4414], ["C", 0.1667, 0.8333, 0.4414], ["C", 0.0, 0.0, 0.4414], ["C", 0.1667, 0.3333, 0.4414], ["C", 0.3333, 0.6667, 0.4414], ["C", 0.3333, 0.1667, 0.4414], ["C", 0.5, 0.5, 0.4414], ["C", 0.6667, 0.8333, 0.4414], ["C", 0.5, 1.0, 0.4414], ["C", 0.6667, 0.3333, 0.4414], ["C", 0.8333, 0.6667, 0.4414], ["C", 0.8333, 0.1667, 0.4414], ["Si", 1.0, 0.5, 0.3979], ["Si", 0.1667, 0.8333, 0.3979], ["Si", 0.0, 0.0, 0.3979], ["Si", 0.1667, 0.3333, 0.3979], ["Si", 0.3333, 0.6667, 0.3979], ["Si", 0.3333, 0.1667, 0.3979], ["Si", 0.5, 0.5, 0.3979], ["Si", 0.6667, 0.8333, 0.3979], ["Si", 0.5, 1.0, 0.3979], ["Si", 0.6667, 0.3333, 0.3979], ["Si", 0.8333, 0.6667, 0.3979], ["Si", 0.8333, 0.1667, 0.3979], ["C", 0.1667, 0.6667, 0.3834], ["C", 0.3333, 0.0, 0.3834], ["C", 0.1667, 0.1667, 0.3834], ["C", 0.3333, 0.5, 0.3834], ["C", 0.5, 0.8333, 0.3834], ["C", 0.5, 0.3333, 0.3834], ["C", 0.6667, 0.6667, 0.3834], ["C", 0.8333, 0.0, 0.3834], ["C", 0.6667, 0.1667, 0.3834], ["C", 0.8333, 0.5, 0.3834], ["C", 0.0, 0.8333, 0.3834], ["C", 0.0, 0.3333, 0.3834], ["H", 0.1667, 0.6667, 0.3589], ["H", 0.3333, 0.0, 0.3589], ["H", 0.1667, 0.1667, 0.3589], ["H", 0.3333, 0.5, 0.3589], ["H", 0.5, 0.8333, 0.3589], ["H", 0.5, 0.3333, 0.3589], ["H", 0.6667, 0.6667, 0.3589], ["H", 0.8333, 0.0, 0.3589], ["H", 0.6667, 0.1667, 0.3589], ["H", 0.8333, 0.5, 0.3589], ["H", 0.0, 0.8333, 0.3589], ["H", 0.0, 0.3333, 0.3589], ["Si", 0.0024, 0.5046, 0.0015], ["Si", 0.1663, 0.8366, 0.0003], ["Si", 0.0016, 0.007, 0.9975], ["Si", 0.1685, 0.338, 0.9994], ["Si", 0.3336, 0.6717, 0.9996], ["Si", 0.3364, 0.1745, 0.9995], ["Si", 0.5059, 0.5075, 0.0019], ["Si", 0.671, 0.8372, 0.9994], ["Si", 0.4966, 0.0006, 0.9989], ["Si", 0.6683, 0.3343, 0.9997], ["Si", 0.8364, 0.6732, 0.0008], ["Si", 0.8349, 0.1708, 0.9977], ["C", 0.1682, 0.671, 0.0153], ["C", 0.3329, 0.0044, 0.0139], ["C", 0.167, 0.171, 0.0135], ["C", 0.334, 0.5042, 0.0142], ["C", 0.5021, 0.836, 0.0134], ["C", 0.5039, 0.3376, 0.0149], ["C", 0.6715, 0.6732, 0.0154], ["C", 0.8358, 0.0058, 0.0133], ["C", 0.667, 0.1664, 0.0134], ["C", 0.8344, 0.5038, 0.0143], ["C", 0.0021, 0.8408, 0.0141], ["C", 0.001, 0.3359, 0.0139], ["Si", 0.1671, 0.6675, 0.0581], ["Si", 0.3332, 0.0009, 0.0574], ["Si", 0.1663, 0.167, 0.0572], ["Si", 0.3329, 0.5005, 0.0577], ["Si", 0.5005, 0.8338, 0.0572], ["Si", 0.5008, 0.3336, 0.0578], ["Si", 0.6678, 0.6681, 0.0582], ["Si", 0.8339, 0.0013, 0.057], ["Si", 0.6667, 0.1661, 0.0572], ["Si", 0.8332, 0.5006, 0.0578], ["Si", 0.0005, 0.8353, 0.0576], ["Si", 0.0, 0.3332, 0.0575], ["C", 0.1667, 0.5, 0.0721], ["C", 0.3333, 0.8333, 0.0721], ["C", 0.1667, 1.0, 0.0721], ["C", 0.3333, 0.3333, 0.0721], ["C", 0.5, 0.6667, 0.0721], ["C", 0.5, 0.1667, 0.0721], ["C", 0.6667, 0.5, 0.0721], ["C", 0.8333, 0.8333, 0.0721], ["C", 0.6667, 1.0, 0.0721], ["C", 0.8333, 0.3333, 0.0721], ["C", 0.0, 0.6667, 0.0721], ["C", 0.0, 0.1667, 0.0721], ["Si", 0.1667, 0.5, 0.1156], ["Si", 0.3333, 0.8333, 0.1156], ["Si", 0.1667, 1.0, 0.1156], ["Si", 0.3333, 0.3333, 0.1156], ["Si", 0.5, 0.6667, 0.1156], ["Si", 0.5, 0.1667, 0.1156], ["Si", 0.6667, 0.5, 0.1156], ["Si", 0.8333, 0.8333, 0.1156], ["Si", 0.6667, 1.0, 0.1156], ["Si", 0.8333, 0.3333, 0.1156], ["Si", 0.0, 0.6667, 0.1156], ["Si", 0.0, 0.1667, 0.1156], ["C", 0.1667, 0.6667, 0.1301], ["C", 0.3333, 0.0, 0.1301], ["C", 0.1667, 0.1667, 0.1301], ["C", 0.3333, 0.5, 0.1301], ["C", 0.5, 0.8333, 0.1301], ["C", 0.5, 0.3333, 0.1301], ["C", 0.6667, 0.6667, 0.1301], ["C", 0.8333, 0.0, 0.1301], ["C", 0.6667, 0.1667, 0.1301], ["C", 0.8333, 0.5, 0.1301], ["C", 0.0, 0.8333, 0.1301], ["C", 0.0, 0.3333, 0.1301], ["Si", 0.1667, 0.6667, 0.1734], ["Si", 0.3333, 0.0, 0.1734], ["Si", 0.1667, 0.1667, 0.1734], ["Si", 0.3333, 0.5, 0.1734], ["Si", 0.5, 0.8333, 0.1734], ["Si", 0.5, 0.3333, 0.1734], ["Si", 0.6667, 0.6667, 0.1734], ["Si", 0.8333, 0.0, 0.1734], ["Si", 0.6667, 0.1667, 0.1734], ["Si", 0.8333, 0.5, 0.1734], ["Si", 0.0, 0.8333, 0.1734], ["Si", 0.0, 0.3333, 0.1734], ["C", 1.0, 0.5, 0.1877], ["C", 0.1667, 0.8333, 0.1877], ["C", 0.0, 0.0, 0.1877], ["C", 0.1667, 0.3333, 0.1877], ["C", 0.3333, 0.6667, 0.1877], ["C", 0.3333, 0.1667, 0.1877], ["C", 0.5, 0.5, 0.1877], ["C", 0.6667, 0.8333, 0.1877], ["C", 0.5, 1.0, 0.1877], ["C", 0.6667, 0.3333, 0.1877], ["C", 0.8333, 0.6667, 0.1877], ["C", 0.8333, 0.1667, 0.1877], ["Si", 1.0, 0.5, 0.2312], ["Si", 0.1667, 0.8333, 0.2312], ["Si", 0.0, 0.0, 0.2312], ["Si", 0.1667, 0.3333, 0.2312], ["Si", 0.3333, 0.6667, 0.2312], ["Si", 0.3333, 0.1667, 0.2312], ["Si", 0.5, 0.5, 0.2312], ["Si", 0.6667, 0.8333, 0.2312], ["Si", 0.5, 1.0, 0.2312], ["Si", 0.6667, 0.3333, 0.2312], ["Si", 0.8333, 0.6667, 0.2312], ["Si", 0.8333, 0.1667, 0.2312], ["C", 0.1667, 0.6667, 0.2457], ["C", 0.3333, 0.0, 0.2457], ["C", 0.1667, 0.1667, 0.2457], ["C", 0.3333, 0.5, 0.2457], ["C", 0.5, 0.8333, 0.2457], ["C", 0.5, 0.3333, 0.2457], ["C", 0.6667, 0.6667, 0.2457], ["C", 0.8333, 0.0, 0.2457], ["C", 0.6667, 0.1667, 0.2457], ["C", 0.8333, 0.5, 0.2457], ["C", 0.0, 0.8333, 0.2457], ["C", 0.0, 0.3333, 0.2457], ["H", 0.1667, 0.6667, 0.2702], ["H", 0.3333, 0.0, 0.2702], ["H", 0.1667, 0.1667, 0.2702], ["H", 0.3333, 0.5, 0.2702], ["H", 0.5, 0.8333, 0.2702], ["H", 0.5, 0.3333, 0.2702], ["H", 0.6667, 0.6667, 0.2702], ["H", 0.8333, 0.0, 0.2702], ["H", 0.6667, 0.1667, 0.2702], ["H", 0.8333, 0.5, 0.2702], ["H", 0.0, 0.8333, 0.2702], ["H", 0.0, 0.3333, 0.2702], ["O", 0.9675, 0.3198, 0.8249], ["O", 0.5764, 0.4896, 0.8492], ["O", 0.2751, 0.22, 0.7818], ["Ti", 0.1539, 0.2644, 0.803], ["Zr", 0.4933, 0.1987, 0.694], ["Zr", 0.1381, 0.0537, 0.7052], ["O", 0.1238, 0.6606, 0.7945], ["O", 0.8352, 0.6613, 0.6664], ["Ti", 0.348, 0.8609, 0.9316], ["Ti", 0.0002, 0.3799, 0.8633], ["Zr", 0.8316, 0.5333, 0.6999], ["O", 0.1628, 0.4976, 0.7167], ["O", 0.1273, 0.7729, 0.8455], ["O", 0.9689, 0.1856, 0.8736], ["O", 0.4791, 0.4976, 0.6664], ["O", 0.5685, 0.2596, 0.8014], ["O", 0.6745, 0.1844, 0.9038], ["O", 0.315, 0.6565, 0.6676], ["O", 0.3806, 0.6869, 0.8011], ["Zr", 0.3332, 0.4393, 0.7001], ["Zr", 0.6886, 0.6556, 0.8178], ["O", 0.1511, 0.2435, 0.7136], ["O", 0.6612, 0.7853, 0.7818], ["Ti", 0.6145, 0.6527, 0.7466], ["Ti", 0.4216, 0.9576, 0.7392], ["Ti", 0.176, 0.6788, 0.6938], ["O", 0.8377, 0.1527, 0.6678], ["O", 0.6888, 0.8341, 0.962], ["O", 0.4197, 0.8688, 0.8446], ["O", 0.846, 0.1852, 0.9594], ["O", 0.6877, 0.6761, 0.9091], ["O", 0.2569, 0.3267, 0.8376], ["Zr", 0.3808, 0.2893, 0.8664], ["Zr", 0.3862, 0.3693, 0.9356], ["Ti", 0.79, 0.3027, 0.9328], ["O", 0.1629, 0.3533, 0.6646], ["O", 0.0071, 0.3606, 0.914], ["O", 0.9812, 0.0801, 0.8083], ["Zr", 0.8684, 0.9648, 0.7683], ["Ti", 0.1871, 0.52, 0.9334], ["O", 0.1552, 0.8174, 0.9627], ["O", 0.9937, 0.0133, 0.9594], ["O", 0.6772, 0.3217, 0.9625], ["O", 0.1726, 0.818, 0.6672], ["O", 0.8751, 0.1292, 0.7284], ["O", 0.4341, 0.9425, 0.7787], ["O", 0.1611, 0.4018, 0.7767], ["O", 0.3207, 0.5085, 0.9141], ["O", 0.2207, 0.2282, 0.9042], ["Zr", 0.5706, 0.909, 0.8089], ["O", 0.0053, 0.5087, 0.9636], ["O", 0.4806, 0.8981, 0.9035], ["O", 0.0185, 0.9703, 0.741], ["O", 0.1603, 0.6707, 0.9161], ["O", 0.024, 0.6587, 0.7171], ["O", 0.178, 0.549, 0.8571], ["Ti", 0.7497, 0.2014, 0.7477], ["O", 0.6645, 0.0972, 0.8402], ["O", 0.7312, 0.0587, 0.7795], ["O", 0.4303, 0.3293, 0.7195], ["O", 0.3423, 0.1988, 0.9627], ["Zr", 0.4772, 0.3073, 0.7683], ["O", 0.5138, 0.5181, 0.9652], ["O", 0.9674, 0.7719, 0.909], ["Ti", 0.0003, 0.6602, 0.9382], ["O", 0.6634, 0.851, 0.6668], ["O", 0.3023, 0.7667, 0.7287], ["O", 0.1725, 0.3448, 0.9606], ["Zr", 0.0209, 0.1704, 0.922], ["O", 0.5638, 0.5185, 0.7814], ["O", 0.8726, 0.9666, 0.9048], ["O", 0.2724, 0.9517, 0.9056], ["O", 0.4979, 0.0453, 0.6666], ["O", 0.8311, 0.3394, 0.7141], ["Ti", 0.5359, 0.0498, 0.8738], ["O", 0.8451, 0.4162, 0.8608], ["O", 0.0989, 0.0083, 0.8619], ["O", 0.8375, 0.3429, 0.7734], ["O", 0.8411, 0.4946, 0.9181], ["O", 0.6649, 0.3525, 0.6675], ["O", 0.9049, 0.8011, 0.7941], ["O", 0.5636, 0.1941, 0.7403], ["Ti", 0.2542, 0.701, 0.8319], ["O", 0.4413, 0.1439, 0.8617], ["O", 0.3193, 0.17, 0.667], ["O", 0.0038, 0.0007, 0.6684], ["Ti", 0.1191, 0.871, 0.8808], ["O", 0.5937, 0.9935, 0.7193], ["Zr", 0.9049, 0.9925, 0.8549], ["Zr", 0.9966, 0.3076, 0.6983], ["Ti", 0.73, 0.9692, 0.6999], ["O", 0.3202, 0.6756, 0.9618], ["O", 0.8548, 0.719, 0.8519], ["Ti", 0.8075, 0.8156, 0.9343], ["O", 0.853, 0.6888, 0.9629], ["O", 0.814, 0.5352, 0.8097], ["O", 0.7011, 0.8485, 0.8371], ["O", 0.7041, 0.5645, 0.7289], ["O", 0.0006, 0.5004, 0.6677], ["O", 0.5233, 0.3827, 0.9024], ["O", 0.4707, 0.9832, 0.9619], ["Ti", 0.9798, 0.7012, 0.8129], ["Zr", 0.7368, 0.5503, 0.8846], ["O", 0.3108, 0.0266, 0.7192], ["Zr", 0.7656, 0.3131, 0.8177], ["Zr", 0.241, 0.5998, 0.7637], ["O", 0.7351, 0.8407, 0.7272], ["O", 0.4282, 0.5916, 0.7358]]}, "structure_after_r2scan": {"lattice_angstrom": [[9.228, 5.328, 0.0], [-9.228, 5.328, 0.0], [0.0, 0.0, 43.561]], "sites_fractional": [["Si", 0.9989, 0.498, 0.6291], ["Si", 0.1655, 0.8291, 0.6299], ["Si", 0.998, 0.9971, 0.6303], ["Si", 0.1656, 0.3356, 0.6275], ["Si", 0.3299, 0.6645, 0.6297], ["Si", 0.328, 0.1648, 0.6289], ["Si", 0.4957, 0.4988, 0.6295], ["Si", 0.6637, 0.833, 0.6291], ["Si", 0.4975, 0.0047, 0.6301], ["Si", 0.6664, 0.3355, 0.629], ["Si", 0.8327, 0.6656, 0.6296], ["Si", 0.8317, 0.1612, 0.6294], ["C", 0.1644, 0.6641, 0.6145], ["C", 0.3294, 0.9987, 0.6151], ["C", 0.1632, 0.1659, 0.6151], ["C", 0.3326, 0.5009, 0.614], ["C", 0.4969, 0.8348, 0.6161], ["C", 0.4976, 0.3318, 0.6152], ["C", 0.6647, 0.6657, 0.6157], ["C", 0.8323, 0.9969, 0.6148], ["C", 0.6674, 0.1677, 0.6155], ["C", 0.8328, 0.4994, 0.6148], ["C", 0.9999, 0.8323, 0.6156], ["C", 0.9962, 0.3306, 0.6148], ["Si", 0.1661, 0.6661, 0.5714], ["Si", 0.3324, 0.9994, 0.5716], ["Si", 0.1659, 0.1661, 0.5715], ["Si", 0.3334, 0.5005, 0.5711], ["Si", 0.4991, 0.8336, 0.572], ["Si", 0.4994, 0.3329, 0.5716], ["Si", 0.6662, 0.6665, 0.5718], ["Si", 0.8334, 0.9994, 0.5715], ["Si", 0.667, 0.1669, 0.5717], ["Si", 0.8334, 0.4997, 0.5714], ["Si", 0.0001, 0.8332, 0.5718], ["Si", 0.9989, 0.3328, 0.5713], ["C", 0.1667, 0.5, 0.557], ["C", 0.3333, 0.8333, 0.557], ["C", 0.1667, 1.0, 0.557], ["C", 0.3333, 0.3333, 0.557], ["C", 0.5, 0.6667, 0.557], ["C", 0.5, 0.1667, 0.557], ["C", 0.6667, 0.5, 0.557], ["C", 0.8333, 0.8333, 0.557], ["C", 0.6667, 1.0, 0.557], ["C", 0.8333, 0.3333, 0.557], ["C", 0.0, 0.6667, 0.557], ["C", 0.0, 0.1667, 0.557], ["Si", 0.1667, 0.5, 0.5135], ["Si", 0.3333, 0.8333, 0.5135], ["Si", 0.1667, 1.0, 0.5135], ["Si", 0.3333, 0.3333, 0.5135], ["Si", 0.5, 0.6667, 0.5135], ["Si", 0.5, 0.1667, 0.5135], ["Si", 0.6667, 0.5, 0.5135], ["Si", 0.8333, 0.8333, 0.5135], ["Si", 0.6667, 1.0, 0.5135], ["Si", 0.8333, 0.3333, 0.5135], ["Si", 0.0, 0.6667, 0.5135], ["Si", 0.0, 0.1667, 0.5135], ["C", 0.1667, 0.6667, 0.499], ["C", 0.3333, 0.0, 0.499], ["C", 0.1667, 0.1667, 0.499], ["C", 0.3333, 0.5, 0.499], ["C", 0.5, 0.8333, 0.499], ["C", 0.5, 0.3333, 0.499], ["C", 0.6667, 0.6667, 0.499], ["C", 0.8333, 0.0, 0.499], ["C", 0.6667, 0.1667, 0.499], ["C", 0.8333, 0.5, 0.499], ["C", 0.0, 0.8333, 0.499], ["C", 0.0, 0.3333, 0.499], ["Si", 0.1667, 0.6667, 0.4557], ["Si", 0.3333, 0.0, 0.4557], ["Si", 0.1667, 0.1667, 0.4557], ["Si", 0.3333, 0.5, 0.4557], ["Si", 0.5, 0.8333, 0.4557], ["Si", 0.5, 0.3333, 0.4557], ["Si", 0.6667, 0.6667, 0.4557], ["Si", 0.8333, 0.0, 0.4557], ["Si", 0.6667, 0.1667, 0.4557], ["Si", 0.8333, 0.5, 0.4557], ["Si", 0.0, 0.8333, 0.4557], ["Si", 0.0, 0.3333, 0.4557], ["C", 1.0, 0.5, 0.4414], ["C", 0.1667, 0.8333, 0.4414], ["C", 0.0, 0.0, 0.4414], ["C", 0.1667, 0.3333, 0.4414], ["C", 0.3333, 0.6667, 0.4414], ["C", 0.3333, 0.1667, 0.4414], ["C", 0.5, 0.5, 0.4414], ["C", 0.6667, 0.8333, 0.4414], ["C", 0.5, 1.0, 0.4414], ["C", 0.6667, 0.3333, 0.4414], ["C", 0.8333, 0.6667, 0.4414], ["C", 0.8333, 0.1667, 0.4414], ["Si", 1.0, 0.5, 0.3979], ["Si", 0.1667, 0.8333, 0.3979], ["Si", 0.0, 0.0, 0.3979], ["Si", 0.1667, 0.3333, 0.3979], ["Si", 0.3333, 0.6667, 0.3979], ["Si", 0.3333, 0.1667, 0.3979], ["Si", 0.5, 0.5, 0.3979], ["Si", 0.6667, 0.8333, 0.3979], ["Si", 0.5, 1.0, 0.3979], ["Si", 0.6667, 0.3333, 0.3979], ["Si", 0.8333, 0.6667, 0.3979], ["Si", 0.8333, 0.1667, 0.3979], ["C", 0.1667, 0.6667, 0.3834], ["C", 0.3333, 0.0, 0.3834], ["C", 0.1667, 0.1667, 0.3834], ["C", 0.3333, 0.5, 0.3834], ["C", 0.5, 0.8333, 0.3834], ["C", 0.5, 0.3333, 0.3834], ["C", 0.6667, 0.6667, 0.3834], ["C", 0.8333, 0.0, 0.3834], ["C", 0.6667, 0.1667, 0.3834], ["C", 0.8333, 0.5, 0.3834], ["C", 0.0, 0.8333, 0.3834], ["C", 0.0, 0.3333, 0.3834], ["H", 0.1667, 0.6667, 0.3589], ["H", 0.3333, 0.0, 0.3589], ["H", 0.1667, 0.1667, 0.3589], ["H", 0.3333, 0.5, 0.3589], ["H", 0.5, 0.8333, 0.3589], ["H", 0.5, 0.3333, 0.3589], ["H", 0.6667, 0.6667, 0.3589], ["H", 0.8333, 0.0, 0.3589], ["H", 0.6667, 0.1667, 0.3589], ["H", 0.8333, 0.5, 0.3589], ["H", 0.0, 0.8333, 0.3589], ["H", 0.0, 0.3333, 0.3589], ["Si", 0.0029, 0.501, 0.0013], ["Si", 0.1672, 0.8329, 0.0002], ["Si", 0.0011, 0.0027, 0.9978], ["Si", 0.1685, 0.334, 0.9996], ["Si", 0.3343, 0.668, 0.9997], ["Si", 0.3362, 0.1698, 0.9997], ["Si", 0.505, 0.5031, 0.0016], ["Si", 0.6708, 0.8332, 0.9993], ["Si", 0.4975, 0.9975, 0.9992], ["Si", 0.6686, 0.3313, 0.9997], ["Si", 0.8373, 0.6692, 0.0008], ["Si", 0.8348, 0.1676, 0.9978], ["C", 0.1688, 0.6677, 0.0151], ["C", 0.3334, 0.001, 0.0138], ["C", 0.1671, 0.1673, 0.0135], ["C", 0.3343, 0.501, 0.014], ["C", 0.5026, 0.8329, 0.0133], ["C", 0.5038, 0.3343, 0.0147], ["C", 0.6711, 0.669, 0.015], ["C", 0.8353, 0.0023, 0.0132], ["C", 0.6671, 0.1639, 0.0133], ["C", 0.8348, 0.5004, 0.0141], ["C", 0.0026, 0.8373, 0.014], ["C", 0.0012, 0.3329, 0.0138], ["Si", 0.1671, 0.6668, 0.058], ["Si", 0.3332, 0.0002, 0.0574], ["Si", 0.1662, 0.1664, 0.0573], ["Si", 0.3329, 0.5, 0.0576], ["Si", 0.5006, 0.8331, 0.0573], ["Si", 0.5009, 0.3332, 0.0578], ["Si", 0.6677, 0.6673, 0.058], ["Si", 0.8337, 0.0007, 0.0571], ["Si", 0.6666, 0.1656, 0.0572], ["Si", 0.8332, 0.5, 0.0577], ["Si", 0.0006, 0.8347, 0.0575], ["Si", 0.0001, 0.3327, 0.0575], ["C", 0.1667, 0.5, 0.0721], ["C", 0.3333, 0.8333, 0.0721], ["C", 0.1667, 1.0, 0.0721], ["C", 0.3333, 0.3333, 0.0721], ["C", 0.5, 0.6667, 0.0721], ["C", 0.5, 0.1667, 0.0721], ["C", 0.6667, 0.5, 0.0721], ["C", 0.8333, 0.8333, 0.0721], ["C", 0.6667, 1.0, 0.0721], ["C", 0.8333, 0.3333, 0.0721], ["C", 0.0, 0.6667, 0.0721], ["C", 0.0, 0.1667, 0.0721], ["Si", 0.1667, 0.5, 0.1156], ["Si", 0.3333, 0.8333, 0.1156], ["Si", 0.1667, 1.0, 0.1156], ["Si", 0.3333, 0.3333, 0.1156], ["Si", 0.5, 0.6667, 0.1156], ["Si", 0.5, 0.1667, 0.1156], ["Si", 0.6667, 0.5, 0.1156], ["Si", 0.8333, 0.8333, 0.1156], ["Si", 0.6667, 1.0, 0.1156], ["Si", 0.8333, 0.3333, 0.1156], ["Si", 0.0, 0.6667, 0.1156], ["Si", 0.0, 0.1667, 0.1156], ["C", 0.1667, 0.6667, 0.1301], ["C", 0.3333, 0.0, 0.1301], ["C", 0.1667, 0.1667, 0.1301], ["C", 0.3333, 0.5, 0.1301], ["C", 0.5, 0.8333, 0.1301], ["C", 0.5, 0.3333, 0.1301], ["C", 0.6667, 0.6667, 0.1301], ["C", 0.8333, 0.0, 0.1301], ["C", 0.6667, 0.1667, 0.1301], ["C", 0.8333, 0.5, 0.1301], ["C", 0.0, 0.8333, 0.1301], ["C", 0.0, 0.3333, 0.1301], ["Si", 0.1667, 0.6667, 0.1734], ["Si", 0.3333, 0.0, 0.1734], ["Si", 0.1667, 0.1667, 0.1734], ["Si", 0.3333, 0.5, 0.1734], ["Si", 0.5, 0.8333, 0.1734], ["Si", 0.5, 0.3333, 0.1734], ["Si", 0.6667, 0.6667, 0.1734], ["Si", 0.8333, 0.0, 0.1734], ["Si", 0.6667, 0.1667, 0.1734], ["Si", 0.8333, 0.5, 0.1734], ["Si", 0.0, 0.8333, 0.1734], ["Si", 0.0, 0.3333, 0.1734], ["C", 1.0, 0.5, 0.1877], ["C", 0.1667, 0.8333, 0.1877], ["C", 0.0, 0.0, 0.1877], ["C", 0.1667, 0.3333, 0.1877], ["C", 0.3333, 0.6667, 0.1877], ["C", 0.3333, 0.1667, 0.1877], ["C", 0.5, 0.5, 0.1877], ["C", 0.6667, 0.8333, 0.1877], ["C", 0.5, 1.0, 0.1877], ["C", 0.6667, 0.3333, 0.1877], ["C", 0.8333, 0.6667, 0.1877], ["C", 0.8333, 0.1667, 0.1877], ["Si", 1.0, 0.5, 0.2312], ["Si", 0.1667, 0.8333, 0.2312], ["Si", 0.0, 0.0, 0.2312], ["Si", 0.1667, 0.3333, 0.2312], ["Si", 0.3333, 0.6667, 0.2312], ["Si", 0.3333, 0.1667, 0.2312], ["Si", 0.5, 0.5, 0.2312], ["Si", 0.6667, 0.8333, 0.2312], ["Si", 0.5, 1.0, 0.2312], ["Si", 0.6667, 0.3333, 0.2312], ["Si", 0.8333, 0.6667, 0.2312], ["Si", 0.8333, 0.1667, 0.2312], ["C", 0.1667, 0.6667, 0.2457], ["C", 0.3333, 0.0, 0.2457], ["C", 0.1667, 0.1667, 0.2457], ["C", 0.3333, 0.5, 0.2457], ["C", 0.5, 0.8333, 0.2457], ["C", 0.5, 0.3333, 0.2457], ["C", 0.6667, 0.6667, 0.2457], ["C", 0.8333, 0.0, 0.2457], ["C", 0.6667, 0.1667, 0.2457], ["C", 0.8333, 0.5, 0.2457], ["C", 0.0, 0.8333, 0.2457], ["C", 0.0, 0.3333, 0.2457], ["H", 0.1667, 0.6667, 0.2702], ["H", 0.3333, 0.0, 0.2702], ["H", 0.1667, 0.1667, 0.2702], ["H", 0.3333, 0.5, 0.2702], ["H", 0.5, 0.8333, 0.2702], ["H", 0.5, 0.3333, 0.2702], ["H", 0.6667, 0.6667, 0.2702], ["H", 0.8333, 0.0, 0.2702], ["H", 0.6667, 0.1667, 0.2702], ["H", 0.8333, 0.5, 0.2702], ["H", 0.0, 0.8333, 0.2702], ["H", 0.0, 0.3333, 0.2702], ["O", 0.9672, 0.3006, 0.8244], ["O", 0.5719, 0.4715, 0.8485], ["O", 0.2731, 0.2025, 0.7831], ["Ti", 0.152, 0.2493, 0.8034], ["Zr", 0.4949, 0.19, 0.6939], ["Zr", 0.1352, 0.0362, 0.7046], ["O", 0.1252, 0.6471, 0.7945], ["O", 0.8362, 0.6554, 0.6667], ["Ti", 0.3616, 0.849, 0.9324], ["Ti", 0.0012, 0.3624, 0.8629], ["Zr", 0.8338, 0.5238, 0.6991], ["O", 0.163, 0.486, 0.7168], ["O", 0.1226, 0.7514, 0.8463], ["O", 0.9675, 0.1687, 0.8737], ["O", 0.4786, 0.4924, 0.6668], ["O", 0.5694, 0.2432, 0.8012], ["O", 0.6701, 0.1771, 0.9042], ["O", 0.3142, 0.6548, 0.6673], ["O", 0.3818, 0.6739, 0.8014], ["Zr", 0.3332, 0.4255, 0.7003], ["Zr", 0.6875, 0.6376, 0.8175], ["O", 0.1517, 0.2285, 0.7131], ["O", 0.6611, 0.7668, 0.7816], ["Ti", 0.6142, 0.6373, 0.7464], ["Ti", 0.4224, 0.9463, 0.7394], ["Ti", 0.1764, 0.6721, 0.6932], ["O", 0.8391, 0.1485, 0.6675], ["O", 0.6879, 0.8265, 0.9618], ["O", 0.416, 0.8526, 0.8455], ["O", 0.845, 0.1802, 0.9594], ["O", 0.6971, 0.664, 0.9096], ["O", 0.2503, 0.311, 0.8384], ["Zr", 0.3787, 0.2744, 0.8661], ["Zr", 0.3842, 0.3567, 0.9359], ["Ti", 0.7901, 0.2974, 0.9327], ["O", 0.1646, 0.3482, 0.6649], ["O", 0.0072, 0.3503, 0.9138], ["O", 0.9821, 0.0633, 0.8087], ["Zr", 0.8684, 0.9466, 0.7691], ["Ti", 0.1868, 0.5094, 0.933], ["O", 0.1592, 0.8134, 0.9625], ["O", 0.9913, 0.0046, 0.9595], ["O", 0.679, 0.3193, 0.9622], ["O", 0.1701, 0.815, 0.6678], ["O", 0.8762, 0.1169, 0.7283], ["O", 0.4343, 0.9287, 0.7788], ["O", 0.1664, 0.3909, 0.7771], ["O", 0.3198, 0.4976, 0.9136], ["O", 0.2172, 0.2141, 0.905], ["Zr", 0.5701, 0.895, 0.8097], ["O", 0.007, 0.504, 0.9633], ["O", 0.4964, 0.8837, 0.905], ["O", 0.0174, 0.9566, 0.741], ["O", 0.1661, 0.6642, 0.916], ["O", 0.0242, 0.6474, 0.7174], ["O", 0.1793, 0.5319, 0.8566], ["Ti", 0.7508, 0.1874, 0.7474], ["O", 0.6583, 0.0801, 0.8413], ["O", 0.7308, 0.0413, 0.78], ["O", 0.4341, 0.321, 0.7204], ["O", 0.3415, 0.188, 0.9627], ["Zr", 0.4741, 0.2888, 0.7685], ["O", 0.5098, 0.5086, 0.9647], ["O", 0.9883, 0.7803, 0.9096], ["Ti", 0.0076, 0.6593, 0.9381], ["O", 0.6628, 0.8442, 0.6667], ["O", 0.3016, 0.7558, 0.7285], ["O", 0.173, 0.3383, 0.9607], ["Zr", 0.0187, 0.1581, 0.9222], ["O", 0.5644, 0.5008, 0.7808], ["O", 0.873, 0.9538, 0.9049], ["O", 0.301, 0.9462, 0.9032], ["O", 0.499, 0.0379, 0.6669], ["O", 0.8313, 0.3271, 0.7143], ["Ti", 0.5287, 0.0327, 0.8753], ["O", 0.8465, 0.3971, 0.8605], ["O", 0.1042, 0.9934, 0.8619], ["O", 0.8379, 0.325, 0.7739], ["O", 0.8469, 0.4911, 0.9172], ["O", 0.6641, 0.3453, 0.6675], ["O", 0.9052, 0.785, 0.7946], ["O", 0.564, 0.1801, 0.7401], ["Ti", 0.255, 0.6848, 0.8318], ["O", 0.4434, 0.1346, 0.8605], ["O", 0.3213, 0.1643, 0.6674], ["O", 0.001, 0.9945, 0.6682], ["Ti", 0.1359, 0.8637, 0.881], ["O", 0.5952, 0.9796, 0.7199], ["Zr", 0.9062, 0.974, 0.8553], ["Zr", 0.9977, 0.2953, 0.6983], ["Ti", 0.7319, 0.9565, 0.7002], ["O", 0.3242, 0.6697, 0.9615], ["O", 0.8488, 0.6997, 0.8522], ["Ti", 0.8093, 0.8076, 0.9353], ["O", 0.8563, 0.6831, 0.9627], ["O", 0.8145, 0.5184, 0.81], ["O", 0.7034, 0.8349, 0.8367], ["O", 0.7075, 0.5534, 0.7286], ["O", 0.0015, 0.4956, 0.6677], ["O", 0.5196, 0.3691, 0.9023], ["O", 0.4761, 0.9782, 0.962], ["Ti", 0.9802, 0.6843, 0.8131], ["Zr", 0.7308, 0.5316, 0.8843], ["O", 0.3115, 0.0177, 0.7197], ["Zr", 0.7643, 0.2939, 0.818], ["Zr", 0.2427, 0.5872, 0.763], ["O", 0.7352, 0.8269, 0.7273], ["O", 0.428, 0.5797, 0.7359]]}, "definitions": "The barrier for holes is the channel's valence edge less the insulator's, and that for electrons is the insulator's conduction edge less the channel's. By our own rule, the glass's valence edge passes over one filled level for every 20 anions, which in oxides usually puts it 0.2 to 0.7 eV under the highest, and with nitrogen can put it further. Its conduction edge passes over up to as many empty levels that are spread over fewer than ten atoms.", "notes_on_the_results": {"known_limit": "Against 12 measured cases on GaN and SiC, ten of this method's conduction edges were within about 0.8 eV, as often high as low. MgO's was about 3 eV too low, and that of an oxide of Al and Ti 1.5 eV too high. So a change in the barrier for electrons between insulators was no better than predicting none. "}, "run_times": ["r²SCAN and HSE06 on the channel's crystal (8 atoms): 8 s on 16 vCPUs (Intel Xeon).", "melt, quench and vibrations of the glass with PET-MAD, 6 runs (102 atoms): 2,194 to 2,391 s each on 4 vCPUs (AMD EPYC).", "r²SCAN relaxation of the glass in the DFT code, 6 runs (102 atoms): 197 to 499 s each on 16 vCPUs (AMD EPYC, Intel Xeon).", "levels of the glass in the DFT code, once with HSE06 and twice with dielectric-dependent PBE0, 6 runs (102 atoms): 235 to 351 s each on 16 vCPUs (AMD EPYC, Intel Xeon).", "melt and quench of the insulator on the channel with PET-MAD, 10 runs (276 atoms): 618 to 2,165 s each on 16 vCPUs (AMD EPYC, Intel Xeon).", "r²SCAN relaxation of the stack in the DFT code, 10 runs (372 atoms): 172 to 647 s each on 16 vCPUs (AMD EPYC, Intel Xeon)."]}